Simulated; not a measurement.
{"series": "A free film of HfO2, 6 layers of cations thick, with 8 in each, at its crystal's own lattice, doped with 1 × (2 Y for Hf and 1 O vacancy) in the cell", "what_changes": "the phase and its face", "about": "These values are gathered from the members' own records, and the series may have further members that aren't given here. A pair of members is compared in the methods that have both. The methods disagree on it if two put it in opposite orders, each by more than any stated margin, and it's otherwise too close to tell if one is within that margin. Signs are counted likewise. A percentage is null where the mean size is within the margin. Agreement between methods doesn't show that they're right.", "quantities": [{"quantity": "the segregation energy from the middle to the top layer, in eV for each atom of the first-named dopant", "methods_and_checks": ["Single points, in VASP unless another code is named, on r²SCAN+rVV10 structures that the learned potential PET-MAD searched, at 0 K with static nuclei. One-shot HSE06 is HSE06's energy and levels on r²SCAN+rVV10's orbitals, without self-consistency. Each member is in the lowest form that was found to keep its phase and its dopants' depth, and their sites in those needn't be alike. r²SCAN+rVV10's segregation energies, against 4 estimated from annealed surfaces (Y in ZrO2 and Al2O3, Ca in MgO and Mg in Al2O3): 143% off on average (our mark is 50%), and 3 are too large in size; 4 of 4 have the right sign. This missed our marks. Their trends across dopants, and the solution energies, are unchecked. A search with twice the effort, from another seed, found a lower form, by over 0.05 eV a cell, in 3 of 35 of the dopants' depths that keep their phase. The largest gain was 1.05 eV a cell, or 70% of their mean solution energy."], "members": [{"member": "monoclinic (P2₁/c), (-111)", "note": "Its record lists doubts. With the dopants in the second layer, the O vacancy has ended at or partly at the top face, so the values there include its own segregation.", "r²SCAN+rVV10": -1.35, "r²SCAN": -1.267, "PBEsol": -1.187, "LDA": -1.263, "one-shot HSE06": -1.192}, {"member": "polar orthorhombic (Pca2₁), (111), with 2 × (OH⁻ added on the polarisation's positive face and H⁺ added on its negative one)", "note": "Its record lists doubts. Its top is the polarisation's negative face.", "r²SCAN+rVV10": -1.342, "r²SCAN": -1.306, "PBEsol": -1.183, "LDA": -1.152, "one-shot HSE06": -1.266}, {"member": "tetragonal (P4₂/nmc), (101)", "note": "Its record lists doubts.", "r²SCAN+rVV10": -0.891, "r²SCAN": -0.846, "PBEsol": -0.751, "LDA": -0.788, "one-shot HSE06": -0.8}], "agreement": {"margin": 0.03, "all methods": {"on_each_member's_sign": {"agree": 3, "disagree": 0}, "on_each_pair's_order": {"agree": 2, "disagree": 1}}, "r²SCAN against r²SCAN+rVV10": {"on_each_member's_sign": {"agree": 3, "disagree": 0}, "on_each_pair's_order": {"agree": 2, "disagree": 0, "too_close_to_tell": 1}, "mean_difference": 0.0547, "mean_absolute_difference_as_percent_of_the_mean_size": 4.6, "mean_absolute_difference_in_changes_between_members_as_percent_of_their_mean_size": 10.2}, "PBEsol against r²SCAN+rVV10": {"on_each_member's_sign": {"agree": 3, "disagree": 0}, "on_each_pair's_order": {"agree": 2, "disagree": 0, "too_close_to_tell": 1}, "mean_difference": 0.154, "mean_absolute_difference_as_percent_of_the_mean_size": 12.9, "mean_absolute_difference_in_changes_between_members_as_percent_of_their_mean_size": 5.0}, "LDA against r²SCAN+rVV10": {"on_each_member's_sign": {"agree": 3, "disagree": 0}, "on_each_pair's_order": {"agree": 2, "disagree": 0, "too_close_to_tell": 1}, "mean_difference": 0.127, "mean_absolute_difference_as_percent_of_the_mean_size": 10.6, "mean_absolute_difference_in_changes_between_members_as_percent_of_their_mean_size": 22.4}, "one-shot HSE06 against r²SCAN+rVV10": {"on_each_member's_sign": {"agree": 3, "disagree": 0}, "on_each_pair's_order": {"agree": 2, "disagree": 0, "too_close_to_tell": 1}, "mean_difference": 0.108, "mean_absolute_difference_as_percent_of_the_mean_size": 9.1, "mean_absolute_difference_in_changes_between_members_as_percent_of_their_mean_size": 17.9}}}, {"quantity": "the segregation energy from the middle to the second layer, in eV for each atom of the first-named dopant", "methods_and_checks": ["Single points, in VASP unless another code is named, on r²SCAN+rVV10 structures that the learned potential PET-MAD searched, at 0 K with static nuclei. One-shot HSE06 is HSE06's energy and levels on r²SCAN+rVV10's orbitals, without self-consistency. Each member is in the lowest form that was found to keep its phase and its dopants' depth, and their sites in those needn't be alike. r²SCAN+rVV10's segregation energies, against 4 estimated from annealed surfaces (Y in ZrO2 and Al2O3, Ca in MgO and Mg in Al2O3): 143% off on average (our mark is 50%), and 3 are too large in size; 4 of 4 have the right sign. This missed our marks. Their trends across dopants, and the solution energies, are unchecked. A search with twice the effort, from another seed, found a lower form, by over 0.05 eV a cell, in 3 of 35 of the dopants' depths that keep their phase. The largest gain was 1.05 eV a cell, or 70% of their mean solution energy."], "members": [{"member": "monoclinic (P2₁/c), (-111)", "note": "Its record lists doubts. With the dopants in the second layer, the O vacancy has ended at or partly at the top face, so the values there include its own segregation.", "r²SCAN+rVV10": -0.313, "r²SCAN": -0.259, "PBEsol": -0.251, "LDA": -0.304, "one-shot HSE06": -0.242}, {"member": "tetragonal (P4₂/nmc), (101)", "note": "Its record lists doubts.", "r²SCAN+rVV10": -0.583, "r²SCAN": -0.555, "PBEsol": -0.53, "LDA": -0.576, "one-shot HSE06": -0.53}], "agreement": {"margin": 0.03, "all methods": {"on_each_member's_sign": {"agree": 2, "disagree": 0}, "on_each_pair's_order": {"agree": 1, "disagree": 0}}, "r²SCAN against r²SCAN+rVV10": {"on_each_member's_sign": {"agree": 2, "disagree": 0}, "on_each_pair's_order": {"agree": 1, "disagree": 0}, "mean_difference": 0.041, "mean_absolute_difference_as_percent_of_the_mean_size": 9.2, "mean_absolute_difference_in_changes_between_members_as_percent_of_their_mean_size": 9.6}, "PBEsol against r²SCAN+rVV10": {"on_each_member's_sign": {"agree": 2, "disagree": 0}, "on_each_pair's_order": {"agree": 1, "disagree": 0}, "mean_difference": 0.0575, "mean_absolute_difference_as_percent_of_the_mean_size": 12.8, "mean_absolute_difference_in_changes_between_members_as_percent_of_their_mean_size": 3.3}, "LDA against r²SCAN+rVV10": {"on_each_member's_sign": {"agree": 2, "disagree": 0}, "on_each_pair's_order": {"agree": 1, "disagree": 0}, "mean_difference": 0.008, "mean_absolute_difference_as_percent_of_the_mean_size": 1.8, "mean_absolute_difference_in_changes_between_members_as_percent_of_their_mean_size": 0.7}, "one-shot HSE06 against r²SCAN+rVV10": {"on_each_member's_sign": {"agree": 2, "disagree": 0}, "on_each_pair's_order": {"agree": 1, "disagree": 0}, "mean_difference": 0.062, "mean_absolute_difference_as_percent_of_the_mean_size": 13.8, "mean_absolute_difference_in_changes_between_members_as_percent_of_their_mean_size": 6.7}}}, {"quantity": "the segregation energy from the second to the top layer, in eV for each atom of the first-named dopant", "methods_and_checks": ["Single points, in VASP unless another code is named, on r²SCAN+rVV10 structures that the learned potential PET-MAD searched, at 0 K with static nuclei. One-shot HSE06 is HSE06's energy and levels on r²SCAN+rVV10's orbitals, without self-consistency. Each member is in the lowest form that was found to keep its phase and its dopants' depth, and their sites in those needn't be alike. r²SCAN+rVV10's segregation energies, against 4 estimated from annealed surfaces (Y in ZrO2 and Al2O3, Ca in MgO and Mg in Al2O3): 143% off on average (our mark is 50%), and 3 are too large in size; 4 of 4 have the right sign. This missed our marks. Their trends across dopants, and the solution energies, are unchecked. A search with twice the effort, from another seed, found a lower form, by over 0.05 eV a cell, in 3 of 35 of the dopants' depths that keep their phase. The largest gain was 1.05 eV a cell, or 70% of their mean solution energy."], "members": [{"member": "monoclinic (P2₁/c), (-111)", "note": "Its record lists doubts. With the dopants in the second layer, the O vacancy has ended at or partly at the top face, so the values there include its own segregation.", "r²SCAN+rVV10": -1.037, "r²SCAN": -1.008, "PBEsol": -0.936, "LDA": -0.959, "one-shot HSE06": -0.95}, {"member": "tetragonal (P4₂/nmc), (101)", "note": "Its record lists doubts.", "r²SCAN+rVV10": -0.308, "r²SCAN": -0.291, "PBEsol": -0.222, "LDA": -0.211, "one-shot HSE06": -0.271}], "agreement": {"margin": 0.03, "all methods": {"on_each_member's_sign": {"agree": 2, "disagree": 0}, "on_each_pair's_order": {"agree": 1, "disagree": 0}}, "r²SCAN against r²SCAN+rVV10": {"on_each_member's_sign": {"agree": 2, "disagree": 0}, "on_each_pair's_order": {"agree": 1, "disagree": 0}, "mean_difference": 0.023, "mean_absolute_difference_as_percent_of_the_mean_size": 3.4, "mean_absolute_difference_in_changes_between_members_as_percent_of_their_mean_size": 1.6}, "PBEsol against r²SCAN+rVV10": {"on_each_member's_sign": {"agree": 2, "disagree": 0}, "on_each_pair's_order": {"agree": 1, "disagree": 0}, "mean_difference": 0.0935, "mean_absolute_difference_as_percent_of_the_mean_size": 13.9, "mean_absolute_difference_in_changes_between_members_as_percent_of_their_mean_size": 2.1}, "LDA against r²SCAN+rVV10": {"on_each_member's_sign": {"agree": 2, "disagree": 0}, "on_each_pair's_order": {"agree": 1, "disagree": 0}, "mean_difference": 0.0875, "mean_absolute_difference_as_percent_of_the_mean_size": 13.0, "mean_absolute_difference_in_changes_between_members_as_percent_of_their_mean_size": 2.6}, "one-shot HSE06 against r²SCAN+rVV10": {"on_each_member's_sign": {"agree": 2, "disagree": 0}, "on_each_pair's_order": {"agree": 1, "disagree": 0}, "mean_difference": 0.062, "mean_absolute_difference_as_percent_of_the_mean_size": 9.2, "mean_absolute_difference_in_changes_between_members_as_percent_of_their_mean_size": 6.9}}}, {"quantity": "the solution energy in the middle, against the dopants' and the host's own compounds, in eV for each atom of the first-named dopant", "methods_and_checks": ["Single points, in VASP unless another code is named, on r²SCAN+rVV10 structures that the learned potential PET-MAD searched, at 0 K with static nuclei. One-shot HSE06 is HSE06's energy and levels on r²SCAN+rVV10's orbitals, without self-consistency. Each member is in the lowest form that was found to keep its phase and its dopants' depth, and their sites in those needn't be alike. r²SCAN+rVV10's segregation energies, against 4 estimated from annealed surfaces (Y in ZrO2 and Al2O3, Ca in MgO and Mg in Al2O3): 143% off on average (our mark is 50%), and 3 are too large in size; 4 of 4 have the right sign. This missed our marks. Their trends across dopants, and the solution energies, are unchecked. A search with twice the effort, from another seed, found a lower form, by over 0.05 eV a cell, in 3 of 35 of the dopants' depths that keep their phase. The largest gain was 1.05 eV a cell, or 70% of their mean solution energy."], "members": [{"member": "monoclinic (P2₁/c), (-111)", "note": "Its record lists doubts. With the dopants in the second layer, the O vacancy has ended at or partly at the top face, so the values there include its own segregation.", "r²SCAN+rVV10": 0.867, "r²SCAN": 0.838, "PBEsol": 0.765, "LDA": 0.744, "one-shot HSE06": 0.773}, {"member": "polar orthorhombic (Pca2₁), (111), with 2 × (OH⁻ added on the polarisation's positive face and H⁺ added on its negative one)", "note": "Its record lists doubts. Its top is the polarisation's negative face.", "r²SCAN+rVV10": 0.62, "r²SCAN": 0.616, "PBEsol": 0.54, "LDA": 0.47, "one-shot HSE06": 0.582}, {"member": "tetragonal (P4₂/nmc), (101)", "note": "Its record lists doubts.", "r²SCAN+rVV10": -0.173, "r²SCAN": -0.269, "PBEsol": -0.225, "LDA": -0.065, "one-shot HSE06": -0.315}], "agreement": {"margin": 0.03, "all methods": {"on_each_member's_sign": {"agree": 3, "disagree": 0}, "on_each_pair's_order": {"agree": 3, "disagree": 0}}, "r²SCAN against r²SCAN+rVV10": {"on_each_member's_sign": {"agree": 3, "disagree": 0}, "on_each_pair's_order": {"agree": 3, "disagree": 0}, "mean_difference": -0.043, "mean_absolute_difference_as_percent_of_the_mean_size": 7.8, "mean_absolute_difference_in_changes_between_members_as_percent_of_their_mean_size": 8.8}, "PBEsol against r²SCAN+rVV10": {"on_each_member's_sign": {"agree": 3, "disagree": 0}, "on_each_pair's_order": {"agree": 3, "disagree": 0}, "mean_difference": -0.078, "mean_absolute_difference_as_percent_of_the_mean_size": 14.1, "mean_absolute_difference_in_changes_between_members_as_percent_of_their_mean_size": 4.8}, "LDA against r²SCAN+rVV10": {"on_each_member's_sign": {"agree": 3, "disagree": 0}, "on_each_pair's_order": {"agree": 3, "disagree": 0}, "mean_difference": -0.055, "mean_absolute_difference_as_percent_of_the_mean_size": 23.0, "mean_absolute_difference_in_changes_between_members_as_percent_of_their_mean_size": 24.8}, "one-shot HSE06 against r²SCAN+rVV10": {"on_each_member's_sign": {"agree": 3, "disagree": 0}, "on_each_pair's_order": {"agree": 3, "disagree": 0}, "mean_difference": -0.0913, "mean_absolute_difference_as_percent_of_the_mean_size": 16.5, "mean_absolute_difference_in_changes_between_members_as_percent_of_their_mean_size": 10.0}}}, {"quantity": "the solution energy in the top layer, against the dopants' and the host's own compounds, in eV for each atom of the first-named dopant", "methods_and_checks": ["Single points, in VASP unless another code is named, on r²SCAN+rVV10 structures that the learned potential PET-MAD searched, at 0 K with static nuclei. One-shot HSE06 is HSE06's energy and levels on r²SCAN+rVV10's orbitals, without self-consistency. Each member is in the lowest form that was found to keep its phase and its dopants' depth, and their sites in those needn't be alike. r²SCAN+rVV10's segregation energies, against 4 estimated from annealed surfaces (Y in ZrO2 and Al2O3, Ca in MgO and Mg in Al2O3): 143% off on average (our mark is 50%), and 3 are too large in size; 4 of 4 have the right sign. This missed our marks. Their trends across dopants, and the solution energies, are unchecked. A search with twice the effort, from another seed, found a lower form, by over 0.05 eV a cell, in 3 of 35 of the dopants' depths that keep their phase. The largest gain was 1.05 eV a cell, or 70% of their mean solution energy."], "members": [{"member": "monoclinic (P2₁/c), (-111)", "note": "Its record lists doubts. With the dopants in the second layer, the O vacancy has ended at or partly at the top face, so the values there include its own segregation.", "r²SCAN+rVV10": -0.483, "r²SCAN": -0.429, "PBEsol": -0.421, "LDA": -0.519, "one-shot HSE06": -0.419}, {"member": "polar orthorhombic (Pca2₁), (111), with 2 × (OH⁻ added on the polarisation's positive face and H⁺ added on its negative one)", "note": "Its record lists doubts. Its top is the polarisation's negative face.", "r²SCAN+rVV10": -0.721, "r²SCAN": -0.69, "PBEsol": -0.643, "LDA": -0.682, "one-shot HSE06": -0.684}, {"member": "tetragonal (P4₂/nmc), (101)", "note": "Its record lists doubts.", "r²SCAN+rVV10": -1.064, "r²SCAN": -1.115, "PBEsol": -0.976, "LDA": -0.853, "one-shot HSE06": -1.116}], "agreement": {"margin": 0.03, "all methods": {"on_each_member's_sign": {"agree": 3, "disagree": 0}, "on_each_pair's_order": {"agree": 3, "disagree": 0}}, "r²SCAN against r²SCAN+rVV10": {"on_each_member's_sign": {"agree": 3, "disagree": 0}, "on_each_pair's_order": {"agree": 3, "disagree": 0}, "mean_difference": 0.0113, "mean_absolute_difference_as_percent_of_the_mean_size": 6.0, "mean_absolute_difference_in_changes_between_members_as_percent_of_their_mean_size": 18.1}, "PBEsol against r²SCAN+rVV10": {"on_each_member's_sign": {"agree": 3, "disagree": 0}, "on_each_pair's_order": {"agree": 3, "disagree": 0}, "mean_difference": 0.076, "mean_absolute_difference_as_percent_of_the_mean_size": 10.1, "mean_absolute_difference_in_changes_between_members_as_percent_of_their_mean_size": 4.5}, "LDA against r²SCAN+rVV10": {"on_each_member's_sign": {"agree": 3, "disagree": 0}, "on_each_pair's_order": {"agree": 3, "disagree": 0}, "mean_difference": 0.0713, "mean_absolute_difference_as_percent_of_the_mean_size": 12.6, "mean_absolute_difference_in_changes_between_members_as_percent_of_their_mean_size": 42.5}, "one-shot HSE06 against r²SCAN+rVV10": {"on_each_member's_sign": {"agree": 3, "disagree": 0}, "on_each_pair's_order": {"agree": 3, "disagree": 0}, "mean_difference": 0.0163, "mean_absolute_difference_as_percent_of_the_mean_size": 6.7, "mean_absolute_difference_in_changes_between_members_as_percent_of_their_mean_size": 20.0}}}, {"quantity": "the change in the top's vacuum level over the bottom's, with the dopants in the top layer, in eV", "methods_and_checks": [{"for": ["monoclinic (P2₁/c), (-111)", "tetragonal (P4₂/nmc), (101)"], "about": "Single points, in VASP unless another code is named, on r²SCAN+rVV10 structures that the learned potential PET-MAD searched, at 0 K with static nuclei. One-shot HSE06 is HSE06's energy and levels on r²SCAN+rVV10's orbitals, without self-consistency. Each member is in the lowest form that was found to keep its phase and its dopants' depth, and their sites in those needn't be alike. It hasn't been checked against measurements. A search with twice the effort, from another seed, found a lower form, by over 0.05 eV a cell, in 3 of 35 of the dopants' depths that keep their phase. The largest gain was 1.05 eV a cell, or 70% of their mean solution energy. A doped film often has several nearly tied forms, and which is lowest can change the vacuum's step by 1 eV, or as much as its whole size."}, {"for": ["polar orthorhombic (Pca2₁), (111), with 2 × (OH⁻ added on the polarisation's positive face and H⁺ added on its negative one)"], "about": "Single points, in VASP unless another code is named, on r²SCAN+rVV10 structures that the learned potential PET-MAD searched, at 0 K with static nuclei. One-shot HSE06 is HSE06's energy and levels on r²SCAN+rVV10's orbitals, without self-consistency. Each member is in the lowest form that was found to keep its phase and its dopants' depth, and their sites in those needn't be alike. It hasn't been checked against measurements. A search with twice the effort, from another seed, found a lower form, by over 0.05 eV a cell, in 3 of 35 of the dopants' depths that keep their phase. The largest gain was 1.05 eV a cell, or 70% of their mean solution energy. With hydrogen on the faces, the levels depend on which of several nearly tied arrangements is lowest. In 33 of our first 94 watered films with several forms, those within 0.1 eV of each other differed by over 0.5 eV in the vacuum's step, and by up to 1.9 eV, or 30% of an ionisation energy. A doped film often has several nearly tied forms, and which is lowest can change the vacuum's step by 1 eV, or as much as its whole size."}], "members": [{"member": "monoclinic (P2₁/c), (-111)", "note": "Its record lists doubts. With the dopants in the second layer, the O vacancy has ended at or partly at the top face, so the values there include its own segregation.", "r²SCAN+rVV10": -0.54, "r²SCAN": -0.54, "PBEsol": -0.52, "LDA": -0.52}, {"member": "polar orthorhombic (Pca2₁), (111), with 2 × (OH⁻ added on the polarisation's positive face and H⁺ added on its negative one)", "note": "Its record lists doubts. Its top is the polarisation's negative face.", "r²SCAN+rVV10": -0.47, "r²SCAN": -0.47, "PBEsol": -0.44, "LDA": -0.45}, {"member": "tetragonal (P4₂/nmc), (101)", "note": "Its record lists doubts.", "r²SCAN+rVV10": -0.15, "r²SCAN": -0.15, "PBEsol": -0.15, "LDA": -0.15}], "agreement": {"margin": 0.05, "all methods": {"on_each_member's_sign": {"agree": 3, "disagree": 0}, "on_each_pair's_order": {"agree": 3, "disagree": 0}}, "r²SCAN against r²SCAN+rVV10": {"on_each_member's_sign": {"agree": 3, "disagree": 0}, "on_each_pair's_order": {"agree": 3, "disagree": 0}, "mean_difference": 0.0, "mean_absolute_difference_as_percent_of_the_mean_size": 0.0, "mean_absolute_difference_in_changes_between_members_as_percent_of_their_mean_size": 0.0}, "PBEsol against r²SCAN+rVV10": {"on_each_member's_sign": {"agree": 3, "disagree": 0}, "on_each_pair's_order": {"agree": 3, "disagree": 0}, "mean_difference": 0.0167, "mean_absolute_difference_as_percent_of_the_mean_size": 4.3, "mean_absolute_difference_in_changes_between_members_as_percent_of_their_mean_size": 7.7}, "LDA against r²SCAN+rVV10": {"on_each_member's_sign": {"agree": 3, "disagree": 0}, "on_each_pair's_order": {"agree": 3, "disagree": 0}, "mean_difference": 0.0133, "mean_absolute_difference_as_percent_of_the_mean_size": 3.4, "mean_absolute_difference_in_changes_between_members_as_percent_of_their_mean_size": 5.1}}}]}